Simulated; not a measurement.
{"formula": "Sr2TiO4", "space_group": "I4/mmm", "property": "the optical frequencies, with the atoms that move in each", "method": {"name": "lattice dynamics at Γ, starting from the crystal as relaxed in revTPSS", "program": "VASP 6.6.1", "run_in": "revTPSS", "as_run": ["VASP calculated the vibrations at Γ from displacements in revTPSS, for the relaxed crystal."], "in_general": "The harmonic frequencies at the zone centre of the primitive cell are calculated in the ground state's own method and magnetic order, for a metal or an insulator. They leave out the longitudinal shift, anharmonicity and the rest of the zone, so they can't show that a crystal is stable. Against 15 or more crystals' measurements, r²SCAN's and HSE06's highest frequency was typically 2 or 3% off, more if soft. Our DFT code gives the force constants, or VASP the forces on displaced atoms, from which our own scripts take them. The scripts impose the crystal's symmetry and the acoustic sum rule, and find the modes."}, "notes": ["VASP calculated the vibrations at Γ from displacements in revTPSS, for the relaxed crystal."], "structure": {"cell": {"a": 3.898, "c": 12.596}, "sites": [["Sr", "4e", 0, 0, 0.3551], ["Ti", "2a", 0, 0, 0], ["O", "4c", 0, 0.5, 0], ["O", "4e", 0, 0, 0.1582]], "relaxed_in": "revTPSS", "starting_structure": "a measured one from the Crystallography Open Database"}, "values": {"lowest_optical_vibration_at_Γ_in_cm⁻¹": 115, "highest_vibration_at_Γ_without_the_longitudinal_shift_in_cm⁻¹": 554}, "notes_on_the_results": {"notes": ["Optical vibrations at Γ in cm⁻¹, each with the element that has the largest share of its kinetic energy: 115 (×2, 99% Sr), 138 (×2, 76% O), 193 (×2, 82% Ti), 200 (100% Sr), 213 (39% O), 236 (×2, 98% O), 269 (×2, 99% O), 306 (100% O), 352 (55% Ti), 476 (93% O), 548 (×2, 100% O), 554 (100% O). In a polar crystal these are the transverse frequencies.", "Each element's frequency in cm⁻¹, if one of its atoms moved in every primitive cell, all in step, with the other atoms held, as a root mean square over sites and directions: Sr 134, Ti 228 and O 362. That leaves out the forces between an atom and its own copies, the nearest 3.9 Å away, so an atom that moved alone could be far faster. The root mean square of all the frequencies at Γ, with the three acoustic ones as zero, is 295 cm⁻¹."]}, "run_times": {"this_calculation": ["VASP, revTPSS forces in one displaced cell for Γ phonons, 10 runs (7 atoms, 147 k-points): 39 to 85 s each on 16 vCPUs, summing to 10 min."]}}